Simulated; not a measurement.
{"formula": "La6Al2GeS14", "space_group": "P3", "property": "electronic permittivity and Born charges", "method": {"name": "HSE06 perturbation theory, with the ions held, on the structure from r²SCAN", "program": "dft", "known_error": "In our tests of HSE06 on 19 crystals without moments, the electronic permittivity was typically 2% from the measured one, and at worst 35% too low."}, "notes": ["The indices and the reflectance, at normal incidence, hold well below the gap and above the vibrations, and the polarisability is by Clausius and Mossotti's relation. A single permittivity is a mean over directions, and the single index and the reflectance follow from the mean electronic permittivity. The principal indices are listed lowest first, and the birefringence is their spread.", "Tensors have x along a and y in the plane of a and b, and a Born tensor is that of the atom at its site's listed position, with a row for each direction of the field. An element's sites are numbered in the structure's order.", "The structure's stability wasn't tested in HSE06.", "The remaining notes are on the crystal's structure and ground state.", "The gap in r²SCAN is typically 20 to 30% too narrow, by our tests."], "caution": "Some of these results are doubtful; see the notes after them.", "values": {"electronic_permittivity": 5.95, "refractive_index": 2.44, "principal_refractive_indices": [2.412, 2.452, 2.452], "birefringence": 0.04, "reflectance_below_the_gap": 0.175, "electronic_polarisability_Å3_per_formula_unit": 80.9, "electronic_permittivity_tensor": [[6.01, 0, 0], [0, 6.01, 0], [0, 0, 5.82]], "born_charges_e": [{"site": "La1", "mean": 4.16, "tensor": [[3.78, 0.19, -0.33], [0.08, 5.06, 0.29], [-0.28, -0.11, 3.64]]}, {"site": "La2", "mean": 4.14, "tensor": [[4.56, -0.62, -0.75], [-0.68, 4.16, 0.04], [-0.44, 0.01, 3.71]]}, {"site": "Al1", "mean": 2.6, "tensor": [[2.41, -0.16, 0], [0.16, 2.41, 0], [0, 0, 2.96]]}, {"site": "Al2", "mean": 2.97, "tensor": [[3.11, 0.04, 0], [-0.04, 3.11, 0], [0, 0, 2.68]]}, {"site": "Ge", "mean": 2.84, "tensor": [[2.63, -0.12, 0], [0.12, 2.63, 0], [0, 0, 3.25]]}, {"site": "S1", "mean": -2.38, "tensor": [[-2.23, 0.06, 0], [-0.06, -2.23, 0], [0, 0, -2.69]]}, {"site": "S2", "mean": -2.08, "tensor": [[-1.85, 0.01, 0], [-0.01, -1.85, 0], [0, 0, -2.54]]}, {"site": "S3", "mean": -2.54, "tensor": [[-2.16, 0.32, 0.23], [0.39, -2.93, 0.11], [0.32, 0.14, -2.51]]}, {"site": "S4", "mean": -2.59, "tensor": [[-3.17, 0.15, -0.13], [0.28, -2.1, -0.41], [-0.07, -0.5, -2.51]]}, {"site": "S5", "mean": -2.37, "tensor": [[-2.3, 0.08, -0.06], [-0.05, -3.0, 0.35], [-0.02, 0.29, -1.81]]}, {"site": "S6", "mean": -2.12, "tensor": [[-2.05, -0.07, 0.1], [-0.09, -2.57, -0.15], [0, -0.28, -1.74]]}]}, "structure": {"cell": {"a": 10.289, "c": 5.936}, "sites": [["La", "3d", 0.102, 0.2993, 0], ["La", "3d", 0.4598, 0.4321, 0.5129], ["Al", "1a", 0, 0, 0.586], ["Al", "1b", "1/3", "2/3", 0.7409], ["Ge", "1c", "2/3", "1/3", 0.0893], ["S", "1a", 0, 0, 0.2146], ["S", "1c", "2/3", "1/3", 0.7216], ["S", "3d", 0.1026, 0.5805, 0.9676], ["S", "3d", 0.1825, 0.4351, 0.512], ["S", "3d", 0.231, 0.1462, 0.7311], ["S", "3d", 0.4407, 0.1857, 0.2361]], "relaxed_in": "r²SCAN", "starting_structure": "a guess, made by putting other elements into another crystal's structure, and relaxing or resizing it with learned potentials"}, "ground_state": {"method": "r²SCAN", "program": "dft", "energy_above_hull_meV_per_atom": 1, "magnetic_order": "none"}, "notes_on_the_results": {"notes": ["Those differ slightly, which adds to the error of any difference between the runs, and can by itself fail a check.", "The field's k-mesh was a little too coarse. So HSE06's response is corrected by two thirds of the change that r²SCAN shows from that mesh to a converged one, since HSE06's electronic permittivity changed by about that share in our tests. Uncorrected, the mean electronic permittivity is 5.81."]}, "run_times": {"this_property": ["HSE06 single point (23 atoms, 9 k-points): 20 s on 16 vCPUs (AMD EPYC).", "HSE06 DFPT permittivity and Born charges with their ground state (23 atoms, 9 k-points): 8.9 min on 32 vCPUs (Intel Xeon).", "r²SCAN DFPT permittivity and Born charges with their ground state (23 atoms, 9 k-points): 53 s on 16 vCPUs (AMD EPYC).", "r²SCAN DFPT permittivity and Born charges with their ground state (23 atoms, 36 k-points, further k-points of its own for the field's response): 33 s on 16 vCPUs (AMD EPYC).", "Together these used 5.2 vCPU-hours."]}}